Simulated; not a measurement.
{"formula": "ThNi2Si2", "space_group": "I4/mmm", "property": "electric field gradients and quadrupole couplings", "method": {"name": "r²SCAN", "program": "our DFT code", "known_error": "In our tests on 74 crystals, 83 quadrupole couplings of various elements lay typically 10% from the measured ones, and within 25% four times in five, though small ones can be far off."}, "notes": ["The gradients are for atoms at rest. Vzz is the tensor's principal value of largest size. A coupling is the size of eQVzz/h, for the isotope's tabulated quadrupole moment Q (Stone, IAEA, INDC(NDS)-0833, 2021).", "Spin–orbit coupling is left out, which can move the gradients at and beside Th. In our tests it moved some heavy elements' by next to nothing, and Bi's in Bi₂Se₃ by over half.", "The gradient at Ni is less sure than the known error says. In our repeats of gradients over 0.3 × 10²¹ V/m² that passed our other checks, our DFT code's and VASP's sizes differed by over a quarter at 17 of 48 sites of Ni and 12 of 44 of Ir, against 4% of all others.", "We haven't compared a gradient at Th with measurement, so the known error doesn't cover it.", "The remaining notes are on the crystal's structure and ground state.", "A real form can lie above another if it is made at high pressure or temperature. DFT can also misrank two forms, as r²SCAN puts rutile above anatase, and hcp Co above bcc."], "caution": "Some of these results are doubtful; see the notes after them.", "values": {"sites": {"Th": {"Vzz_1e21_V_per_m2": -2.48, "asymmetry": 0.0, "isotope": "229Th", "quadrupole_coupling_size_MHz": 186, "highest_NQR_line_MHz": 55.9}, "Ni": {"Vzz_1e21_V_per_m2": 0.16, "asymmetry": 0.0, "Vzz_axis": "along c", "isotope": "61Ni", "quadrupole_coupling_size_MHz": 0.615, "highest_NQR_line_MHz": 0.308}, "Si": {"Vzz_1e21_V_per_m2": 2.6, "asymmetry": 0.0}}}, "structure": {"cell": {"a": 4.074, "c": 9.499}, "sites": [["Th", "2a", 0, 0, 0], ["Ni", "4d", 0, 0.5, 0.25], ["Si", "4e", 0, 0, 0.369]], "relaxed_in": "r²SCAN", "starting_structure": "a measured one from the Crystallography Open Database"}, "ground_state": {"method": "r²SCAN", "program": "our DFT code", "energy_above_hull_meV_per_atom": 14, "magnetic_order": "none"}, "notes_on_the_results": {"notes": ["At Ni, a coarser mesh of k-points changes the gradient by 5%.", "By Löwdin's projections, Ni's d orbitals hold 8.88 electrons, and dxy + dx²−y² − (dxz + dyz)/2 − dz² is +0.04, with z along the axis of Vzz. These counts move charge from anions to cations, so they compare only between sites with like neighbours, and to about 0.03 electron. A positive imbalance makes Vzz more positive, but uneven p orbitals, which aren't counted, often outweigh it.", "At Th and Si, a coarser mesh of k-points may change the gradient by up to a quarter, or by 0.04 × 10²¹ V/m² where it is small.", "The remaining notes are on the crystal's structure and ground state.", "The crystal lies 14 meV per atom above another structure of this formula, one built by analogy with a form of ThPt₂Si₂, in space group P4/nmm."]}, "run_times": {"this_property": ["Our DFT code, r²SCAN single point with electric field gradients, 2 runs (5 atoms): 21 s (3,087 k-points) and 35 s (4,800 k-points) on 4 vCPUs (AMD EPYC).", "Our DFT code, r²SCAN single point (5 atoms, 1,152 k-points): 12 s on 4 vCPUs (AMD EPYC).", "Together these used 4.5 vCPU-minutes."]}}